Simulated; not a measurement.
{"formula": "HgCdTe2", "space_group": "Cm", "property": "band gap", "method": {"name": "HSE06, without phonons or spin–orbit coupling, but for the values that name the coupling", "program": "dft"}, "notes": ["The change that spin–orbit coupling makes to the gap is from HSE06 made self-consistent with it.", "The gap with the coupling is the one to compare with measurement.", "In our tests on 16 gaps under 4 eV, HSE06 with the coupling was 0.2 eV narrower than measured on average, and it can be 1 eV narrower in an ionic crystal.", "The remaining notes are on the crystal's structure and ground state.", "The ground state's two gaps alone don't show whether spin–orbit coupling has inverted the bands."], "caution": "Some of these results are doubtful; see the notes after them.", "structure": {"cell": {"a": 15.299, "b": 4.614, "c": 7.979, "beta": 100.05}, "sites": [["Hg", "2a", 0, 0, 0], ["Hg", "2a", 0.25, 0, 0.7497], ["Cd", "2a", 0.5001, 0, 0.4996], ["Cd", "2a", 0.7501, 0, 0.2491], ["Te", "2a", 0.1878, 0, 0.0629], ["Te", "2a", 0.4376, 0, 0.812], ["Te", "2a", 0.6872, 0, 0.5613], ["Te", "2a", 0.9374, 0, 0.3134]], "relaxed_in": "r²SCAN+rVV10", "starting_structure": "a calculated one from the Alexandria database"}, "values": {"band_gap_eV": 0.73, "gap_type": "direct", "valence_top_at": "Γ", "conduction_bottom_at": "Γ", "least_direct_gap_eV": 0.73, "band_gap_with_spin_orbit_eV": 0.43, "least_direct_gap_with_spin_orbit_eV": 0.43}, "ground_state": {"method": "r²SCAN+rVV10", "program": "dft", "energy_above_hull_meV_per_atom": 5, "band_gap_eV": 0.32, "band_gap_with_spin_orbit_eV": 0.07, "magnetic_order": "none"}, "notes_on_the_results": {"notes": ["In so narrow a gap the coupling may have inverted the bands, which this calculation doesn't check."], "on_the_method": {"known_error": "In our tests on 27 semiconductors to which it gave under 1 eV, HSE06 missed the measured gap by 0.2 eV on average."}}, "run_times": {"this_property": ["HSE06 single point, 3 runs (8 atoms): from 13 s (16 k-points) to 17 s (36 k-points) on 16 vCPUs (AMD EPYC), summing to 47 s.", "HSE06+SOC single point (8 atoms, 36 k-points): 81 s on 16 vCPUs (AMD EPYC).", "HSE06+SOC single point with band energies (8 atoms, 36 k-points, bands at 5 k-points): 3.0 min on 32 vCPUs (AMD EPYC).", "Together these used 2.2 vCPU-hours."]}}